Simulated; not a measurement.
{"formula": "BaCrRuP2", "space_group": "I-4m2", "property": "Mössbauer parameters", "of": {"nucleus": "99Ru"}, "method": {"name": "r²SCAN", "program": "dft", "known_error": "In our tests its isomer shifts missed 11 measured ones by 0.06 mm/s on average, of a range of 1.9."}, "notes": ["The parameters are for atoms at rest. Velocities are for the γ ray of 89.4 keV. The coupling is eQVzz, for the excited level's tabulated quadrupole moment Q of +231 mb (Stone, IAEA, INDC(NDS)-0833, 2021).", "The hyperfine field rests on the calculated magnetic order, leaves out its orbital and dipolar parts, which can be as large, and isn't given as a value. In our tests on two oxides, with parallel spins, it was 0.9 and 2.9 times the measured one.", "The isomer shift is against Ru metal, from the density at the nucleus by a straight line that is fitted to the measured shifts of 11 sites. Four of those are complex ions, which we calculated in salts of our own choice. We haven't compared this nucleus's calculated couplings with measured ones.", "The gradients are those of the magnetic state, whose order, uneven filling of the orbitals or slight distortion can give a site a gradient or an asymmetry that the structure's symmetry forbids.", "The remaining notes are on the crystal's structure and ground state.", "r²SCAN puts the magnetic metals Cr, Fe and Co too low in energy beside many of their compounds, so one that has been made can seem unstable, most of all where that element is among its competing phases.", "r²SCAN can give a metal moments that are too large, or that the real one lacks, and can choose the wrong order."], "values": {"sites": {"Ru": {"isomer_shift_mm_per_s": -0.34, "quadrupole_coupling_mm_per_s": 0.25, "Vzz_1e21_V_per_m2": 3.27, "asymmetry": 0, "Vzz_axis": "along c", "contact_hyperfine_field_T": null}}}, "structure": {"cell": {"a": 4.003, "c": 12.524}, "sites": [["Ba", "2a", 0, 0, 0], ["Cr", "2c", 0, 0.5, 0.25], ["Ru", "2d", 0, 0.5, 0.75], ["P", "4e", 0, 0, 0.3467]], "relaxed_in": "r²SCAN", "starting_structure": "a calculated one from the Alexandria database"}, "ground_state": {"method": "r²SCAN", "program": "dft", "energy_above_hull_meV_per_atom": 19, "magnetic_order": "antiferromagnetic"}, "notes_on_the_results": {"notes": ["At Ru the calculation gives a contact hyperfine field of size 10.7 T.", "By Löwdin's projections, Ru's d orbitals hold 7.45 electrons, and dxy + dx²−y² − (dxz + dyz)/2 − dz² is −0.25, with z along the axis of Vzz. These counts move charge from anions to cations, so they compare only between sites with like neighbours, and to about 0.03 electron. A positive imbalance makes Vzz more positive, but uneven p orbitals, which aren't counted, often outweigh it."]}, "run_times": {"this_property": ["r²SCAN single point with electric field gradients, 2 runs (10 atoms, spin-polarised): 25 s (968 k-points) and 53 s (2,000 k-points) on 16 vCPUs (AMD EPYC).", "r²SCAN single point (10 atoms, 432 k-points, spin-polarised): 21 s on 16 vCPUs (AMD EPYC).", "Together these used 26 vCPU-minutes."]}}